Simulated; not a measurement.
{"formula": "YbSe", "space_group": "Fm-3m", "property": "relaxed structure and ground state", "method": {"name": "MS2", "program": "VASP 6.6.1", "in_general": "The crystal is relaxed with density functional theory in VASP, a plane-wave PAW code, using MS2, a meta-GGA functional, with spin. DFT starts from a learned potential's guess (PET-MAD or PET-OMat) where that lies near the starting structure, and from the starting structure too where the guess goes far. A few collinear magnetic orders are tried wherever a moment survives, and the relaxation keeps the starting symmetry unless such an order lowers it. All this is at 0 K, for perfectly ordered crystals, without zero-point energy, spin–orbit coupling, a Hubbard U or long-range dispersion forces. VASP gives the energies, forces and stresses, and our own optimiser moves the atoms and the cell, with the stress corrected for the finite cutoff. In our tests, runs on one structure settled in states up to 0.17 eV per atom apart, and volumes were up to 8% too small."}, "caution": "Some of these results are doubtful; see the notes after them.", "values": {"volume_Å3_per_atom": 23.87, "density_g_per_cm3": 8.76, "formation_energy_eV_per_atom": -2.039, "band_gap_eV": 0.0, "magnetic_order": "none"}, "structure": {"cell": {"a": 5.759}, "sites": [["Yb", "4a", 0, 0, 0], ["Se", "4b", 0.5, 0.5, 0.5]], "relaxed_in": "MS2", "starting_structure": "a measured one from the Crystallography Open Database", "before_relaxation": {"space_group": "Fm-3m", "cell": {"a": 5.867}, "sites": [["Yb", "4a", 0, 0, 0], ["Se", "4b", 0.5, 0.5, 0.5]]}}, "measured": ["Measured at an unlisted temperature: a = 5.867 Å (Wyckoff, Crystal Structures, volume 1, 1963; COD 9008774). The relaxed volume is 5.4% smaller."], "notes_on_the_results": {"notes": ["Relaxed YbSe: space group Fm-3m, 2 atoms in the primitive cell, 23.87 Å³ per atom, 8.76 g/cm³", "Neighbours: Yb has 6 Se at 2.88 Å [YbSe₆ octahedron]. Se has 6 Yb at 2.88 Å.", "Formation energy: −2.039 eV per atom, from fcc Yb (space group Fm-3m) and trigonal Se (space group P3_121).", "Magnetism: no moments. No lower state came from starting with parallel spins. The first, coarse run had moments, which died in the relaxation.", "Band gap (MS2): none, as the valence and conduction bands overlap, by at least 0.16 eV. The density of states at the Fermi level, averaged over about 0.1 eV, is 0.65 per eV per atom. But MS2 puts ytterbium's filled 4f states too high, which often closes a gap. The electrons here nearly fill whole bands, so the real crystal may well be a semiconductor."], "on_the_method": {"caveats": ["The density of states at the Fermi level, averaged over about 0.1 eV, is 0.65 per eV per atom. But MS2 puts ytterbium's filled 4f states too high, which often closes a gap."]}}, "run_times": {"this_calculation": ["VASP, MS2 single point, 3 runs (2 atoms, light settings): from 28 s (1,024 k-points) to 89 s (1,024 k-points, spin-polarised) on 4 vCPUs (AMD EPYC), summing to 2.6 min.", "The learned potential PET-OMat, finite-difference Hessian to precondition DFT's relaxation, 3 runs (2 atoms): 8 to 11 s each on 4 vCPUs (AMD EPYC), summing to 28 s.", "VASP, MS2 relaxation, 3 runs (2 atoms): from 2.8 min (13×13×13 k-mesh, 3 steps) to 16 min (1,024 k-points, spin-polarised, 5 steps) on 4 vCPUs (AMD EPYC), summing to 34 min.", "VASP, MS2 single point with band energies (2 atoms, 1,024 k-points, bands at 96 k-points): 65 s on 4 vCPUs (AMD EPYC).", "Together these used 2.5 vCPU-hours."]}}